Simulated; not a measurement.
{"formula": "Bi2ScIrO8", "space_group": "Cmmm", "property": "band gap", "method": {"name": "HSE06, without phonons or spin–orbit coupling", "program": "dft", "known_error": "In our tests HSE06 left no gap in two magnets that are measured to have one of about 1 eV or more."}, "notes": ["The calculation keeps the crystal's symmetry, so it could miss a gap that needs orbitals or charges to order, or atoms to pair.", "Spin–orbit coupling, which is left out, can open a gap in a partly filled 4d or 5d shell.", "An atomic sphere holds only a third to three quarters of a 4d or 5d ion's spin.", "The remaining notes are on the crystal's structure and ground state.", "Without a U, r²SCAN can turn an insulating oxide or halide with moments into a metal.", "The magnetic orders were compared without spin–orbit coupling, which is strong on Ir, and can change which is lowest.", "r²SCAN can give a metal moments that are too large, or that the real one lacks, and can choose the wrong order."], "caution": "The crystal's structure or ground state is in some doubt; see the notes after the results.", "values": {"band_gap_eV": 0.0, "sizes_of_the_largest_moments_within_atomic_spheres_μB": {"Ir": 0.54, "O": 0.11}}, "structure": {"cell": {"a": 6.87, "b": 6.868, "c": 6.698}, "sites": [["Bi", "4k", 0, 0, 0.2505], ["Sc", "2b", 0.5, 0, 0], ["Ir", "2c", 0.5, 0, 0.5], ["O", "4g", 0.1959, 0, 0], ["O", "4h", 0.222, 0, 0.5], ["O", "8n", 0, 0.3198, 0.2624]], "relaxed_in": "r²SCAN", "starting_structure": "a calculated one from the Alexandria database"}, "ground_state": {"method": "r²SCAN", "program": "dft", "energy_above_hull_meV_per_atom": 102, "band_gap_eV": 0.0, "band_gap_with_spin_orbit_eV": 0.0, "magnetic_order": "ferromagnetic", "kind_of_order_is_decided_in_this_method": false}, "notes_on_the_results": {"notes": ["Neither spin has a gap at the Fermi level in HSE06.", "The remaining notes are on the crystal's structure and ground state.", "The magnetic order is undecided, since the lowest states are too close to rank with confidence.", "Spin–orbit coupling takes the ground state's density of states at the Fermi level from 0.25 to 0.31 per eV per atom."]}, "run_times": {"this_property": ["HSE06 single point with band energies, 2 runs (12 atoms, 108 k-points, bands at 11 k-points, spin-polarised): 51 to 65 s each on 16 vCPUs (AMD EPYC).", "PBEsol+U single point, 5 runs (12 atoms, 3×3×3 k-mesh, spin-polarised): 6 to 10 s each on 4 vCPUs (AMD EPYC), summing to 40 s.", "PBEsol+U search for the lowest filling of the orbitals (12 atoms, 3×3×3 k-mesh, spin-polarised, light settings): 20 s on 4 vCPUs (AMD EPYC).", "Together these used 35 vCPU-minutes."]}}